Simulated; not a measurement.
{"formula": "La3Mg4Ge4", "space_group": "Immm", "property": "magnetic ground state among collinear orders", "method": {"name": "r²SCAN", "program": "dft", "known_error": "On metals with no moment on V to Ni or in an f shell in our tests, it told rightly whether a magnet has a net moment or is an antiferromagnet in 4 of 7, gave moments to 7 of 18 that have no magnetic order, and made weak magnets' moments several times too large. Its competing phases and elements may have used any of our builds. Put on one zero, their energies agreed within 0.13 meV per atom in nine of ten, but about one magnetic run in fifty ended in another state."}, "caution": "Some of these results are doubtful; see the notes after them.", "structure": {"cell": {"a": 4.407, "b": 4.492, "c": 26.769}, "sites": [["La", "2a", 0, 0, 0], ["La", "4j", 0.5, 0, 0.3588], ["Mg", "4i", 0, 0, 0.2502], ["Mg", "4j", 0.5, 0, 0.0935], ["Ge", "4i", 0, 0, 0.4537], ["Ge", "4j", 0.5, 0, 0.1898]], "relaxed_in": "r²SCAN", "starting_structure": "a calculated one from the Open Quantum Materials Database"}, "values": {"magnetic_order": "none", "kind_of_order_is_decided_in_this_method": true, "net_moment_μB_per_formula_unit": 0.0}, "ground_state": {"method": "r²SCAN", "program": "dft", "energy_above_hull_meV_per_atom": 58}, "notes_on_the_results": {"notes": ["Another structure of this formula, one from Alexandria in space group Immm too but with its atoms arranged differently, lies 24 meV per atom below the crystal.", "No lower state came from starting with parallel or opposed spins."]}}